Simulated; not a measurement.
{"formula": "Y4GeS3", "space_group": "I4/mmm", "property": "optical response and colour of a metal", "method": {"name": "r²SCAN", "program": "dft", "known_error": "In our tests on 21 metals, its reflectance near 633 nm missed the measured one by 4 percentage points in the median, but by 19 to 28 in copper, TiN and AuAl₂, and in an earlier test by 38 in VN."}, "notes": ["The spectrum is that of independent particles, without local fields or spin–orbit coupling. The free electrons' damping isn't calculated, but taken as 0.1 eV. The transitions between bands are smeared by 0.1 eV, and their lifetimes, which would smooth peaks and dips, are left out.", "A reflectance is a flat surface's at normal incidence, and the colour is that of its mirror reflection in daylight. They and ε are means over polarisations. The film is free-standing and has that mean ε, and the sunlight is AM1.5G. The sphere is far smaller than the wavelength, and a value for a range is a mean over photon energy. The dip is the lowest clear local minimum from 390 to 750 nm, and its place is only rough.", "The lowest plasmon is taken as the first energy at which ε₁ rises through zero with an ε₂ under 2, or under 5 if that zero is sharp. The strongest peak of energy loss can lie far higher. Over 8 eV ε₁ often grazes zero, so the plasmon can be many eV wide, and another zero could have counted. Its energy hasn't been tested against measurement."], "caution": "The crystal's structure or ground state is in some doubt; see the notes after the results.", "values": {"unscreened_plasma_energy_of_free_electrons_eV": 4.64, "least_unscreened_plasma_energy_over_polarisations_eV": 4.41, "polarisation_of_plasmon_and_onset": "none, as they are those of the mean ε", "lowest_plasmon_eV": 17.22, "interband_onset_eV": null, "reflectance_percent": {"450 nm": 27, "550 nm": 29, "633 nm": 24, "650 nm": 23}, "permittivity_at_633_nm": {"ε1": 3.2, "ε2": 5.0}, "dip_in_reflectance": {"wavelength_nm": 670, "reflectance_percent": 23}, "interband_ε2": {"0.5 eV": 15, "0.75 eV": 7.5, "1 eV": 4.6, "1.25 eV": 2.4, "1.5 eV": 3.4, "2 eV": 5.0, "3 eV": 6.1, "5 eV": 5.4}, "colour_CIELAB": {"L*": 60, "a*": -5, "b*": 0, "C*": 5}, "sunlight_absorbed_by_an_opaque_piece_percent": 53, "daylight_through_a_10_nm_film_percent": 54, "width_of_hyperbolic_range_eV": 0.0, "absorption_of_a_small_sphere_in_water_um2_per_um3": {"400 to 700 nm": 19, "700 to 1350 nm": 20}, "mean_interband_ε2_from_800_to_2500_nm": 5.5}, "structure": {"cell": {"a": 5.625, "c": 11.271}, "sites": [["Y", "4c", 0, 0.5, 0], ["Y", "4e", 0, 0, 0.2488], ["Ge", "2a", 0, 0, 0], ["S", "2b", 0, 0, 0.5], ["S", "4d", 0, 0.5, 0.25]], "relaxed_in": "r²SCAN", "starting_structure": "a calculated one from the Alexandria database"}, "ground_state": {"method": "r²SCAN", "program": "dft", "energy_above_hull_meV_per_atom": 0, "magnetic_order": "none"}, "notes_on_the_results": {"notes": ["The free electrons' plasma energy is 4.64 eV (4.8 across c and 4.4 along c). The mean ε₁ first rises through zero at 1.64 eV, but with an ε₂ of 4.2 that is too damped to count as a plasmon. With such a loss a zero counts only if its width is under a fifth of its energy, and this one's width is 0.76 eV. The lowest zero that is sharp, or has little loss, is the plasmon at 17.22 eV.", "Up to 8 eV, the mean ε₂ of the transitions between bands has local peaks of 6.4 at 2.3 eV and 7.4 at 5.8 eV. It is already over 1 at 0.3 eV, the lowest energy that is looked at, so no onset is given. A clear window, in which it stays under 1 just above the plasmon, is looked for only where the plasmon lies under 5 eV.", "At 633 nm, depending on the polarisation, it reflects 25% across c and 21% along c, a contrast of 5 points by the unrounded values.", "Between 0.5 and 5 eV, a small sphere of it in water absorbs with its most prominent peak at 1.38 eV, where its cross-section for each volume is 43 μm² per μm³ and ε is −3.7 + 3.2i for the polarisation that absorbs most. The sphere's plasmon needs ε₁ near −3.5 and a small ε₂.", "From 7.51 eV to 7.93 eV, ε₁ is negative for one polarisation and positive for another. But to count as hyperbolic it has to be larger in size than ε₂ in both, and no such range is 0.05 eV wide. Within that stretch it comes nearest at 7.60 eV, where ε is 0.35 + 5.7i across c and −0.19 + 6.3i along c.", "The remaining notes are on the crystal's structure and ground state.", "Learned potentials relaxed some other structures of this formula and put them higher, and DFT didn't calculate them, so one may still be lower."]}, "run_times": {"this_property": ["r²SCAN single point with independent-particle optics (8 atoms, 392 k-points, 71 empty bands): 8.6 min on 4 vCPUs (AMD EPYC)."]}}